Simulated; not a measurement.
{"material": "amorphous SiO₂/largely crystalline HfO₂ with an oxide layer of 50% Ba and 50% Ga", "family": "dipole layers between amorphous silica and largely crystalline hafnia", "design": {"dopant": "Ga", "codopant": "Ba", "share": 50}, "added_cations_1e14_per_cm2": {"Ba": 3.63, "Ga": 3.63}, "method": "Learned potentials made this structure. NEP89 quenched the two films, and PET-MAD relaxed them, and then, with every mass set to 25 u, melted the middle of the stack at 5000 K, held it at 3200 K for 4.5 ps, cooled it to 1400 K in 9 ps and then to 100 K, and relaxed it. r²SCAN at 500 eV (PAW, Γ point, dipole correction) then relaxed it for up to 12 steps, towards 0.12 eV/Å. Atoms tagged 0 stayed where the potentials put them, and those tagged 2 moved as one body. The undoped stacks' and crystalline oxides' values were calculated beforehand in the DFT code, with the same PAW files. A threshold shift is the vacuum step of a blank, which is the same stack with a layer of HfO₂, less this stack's.", "check_against_measurements": "This method missed its check: for six elements, differences between mean shifts were 0.32 V off, where 0.25 was allowed and predicting no change gives 0.44. That supports a large change's direction, and not its size. The other quantities are unchecked. No measured shift was compared for Ba. No measured shift was compared for Ga.", "limits": "There is no silicon channel, gate metal or fixed charge, and the layer was put at the interface by hand. The potentials have no explicit long-range electrostatics. PET-MAD's energies favour large dipoles more than r²SCAN's do, so it probably exaggerates differences between layers. The slab's free faces can set its gap. The melt's height is fixed by an assumed volume for each oxide, which the added thickness mostly repeats.", "note": "This is one small glass. Its step scatters from glass to glass by 0.6 to 1.2 V, depending on the layer, so only the mean of many is a prediction. A state's shares are as the DFT code divides it among the atoms, and another division would give other shares.", "zero_of_the_shifts": "The blank only adds HfO₂ to HfO₂, which should shift nothing, yet its vacuum step lies 0.26 ± 0.05 V from that of the stack with no layer, for an unknown cause. So the zero of these shifts is unsure by about that much, and those from the blank were mostly more negative than the measured ones.", "threshold_shift_of_all_cells_V": {"mean": -0.695, "standard_error": 0.082, "cells": 128, "mean_from_the_stack_with_no_layer": -0.43}, "r2SCAN": {"vacuum_step_hafnia_less_silica_eV": -0.658, "slab_gap_eV": 3.704, "highest_filled_state_shares": {"O": 0.94, "Si": 0.0, "Hf": 0.06, "Ba": 0.0, "Ga": 0.0}, "lowest_empty_state_shares": {"O": 0.57, "Si": 0.03, "Hf": 0.24, "Ba": 0.06, "Ga": 0.11}, "threshold_shift_V": -0.693, "largest_force_left_eV_per_angstrom": 0.08, "dopants": {"Ba": {"effective_coordination_number": 4.88, "oxygen_bond_angstrom": 2.71, "share_of_its_oxygens_on_Si": 0.37, "share_of_its_oxygens_on_Hf": 0.68}, "Ga": {"effective_coordination_number": 4.2, "oxygen_bond_angstrom": 1.875, "share_of_its_oxygens_on_Si": 0.14, "share_of_its_oxygens_on_Hf": 0.86}}, "Si_O_Si_bridges": 44, "oxygens_on_one_Si": 8, "O_O_bonds": 0}, "structure_from_the_learned_potentials": {"cell_angstrom": [10.5, 10.5, 29.0], "elements": "O O O O Si O O Si O Si O Si O O O O O Si Si O O Si Si Si O Si O O O Si O O O Si Si O O O Si O Si O O Si O Si O O Si O O O O O Si O O O O O O Si O Si Si O O O Si O O Si O O Hf O O O O O Hf O Hf Hf O O O Hf Hf O Hf Hf O O Hf Hf O O O O O O O O O Hf O O Hf Hf O O O O O O O Hf O O O Hf Hf Hf O Hf Hf O O O Hf O O O Hf O O O Hf O Hf O Hf O Ba O Ba Ba Ga O O O O O Ga Ba O O Ga O O Ga", "tags": "111010101100111010101010011111110101000001110000000000011001110011110001112212122212112122222111111122121221212212112121112111222212211221112122111111111111111111", "positions_angstrom": [[3.576, 5.853, 13.899], [8.035, 8.296, 9.748], [10.187, 4.158, 10.624], [5.884, 2.443, 5.505], [0.26, 2.735, 11.107], [0.564, 1.267, 5.42], [6.969, 1.569, 12.011], [8.22, 1.629, 8.305], [8.888, 5.996, 9.294], [3.058, 5.91, 10.163], [4.979, 0.571, 7.271], [3.121, 4.092, 7.688], [8.714, 10.367, 10.961], [0.198, 8.96, 9.692], [0.508, 6.735, 13.557], [8.508, 2.124, 5.266], [9.69, 8.323, 11.992], [9.2, 8.319, 5.883], [1.482, 8.239, 9.028], [8.0, 7.351, 5.277], [5.5, 0.751, 9.968], [5.835, 0.018, 8.524], [9.299, 8.936, 10.57], [1.862, 1.843, 8.783], [3.276, 1.653, 5.637], [4.265, 8.037, 8.97], [8.365, 2.087, 9.806], [3.389, 5.003, 8.923], [3.857, 4.625, 16.186], [2.821, 5.627, 15.269], [7.383, 4.323, 10.784], [1.708, 6.789, 9.851], [7.012, 6.582, 7.554], [8.773, 5.053, 10.641], [3.934, 6.487, 6.175], [2.944, 8.954, 9.306], [9.583, 1.3, 7.502], [5.411, 6.386, 5.481], [4.66, 1.943, 6.455], [0.157, 7.94, 5.233], [6.974, 6.236, 5.952], [8.439, 7.401, 14.148], [3.079, 2.246, 9.803], [8.381, 1.39, 11.248], [1.915, 0.639, 7.691], [9.534, 1.0, 5.899], [1.792, 3.168, 7.82], [2.84, 7.321, 5.316], [8.152, 7.243, 8.514], [7.395, 0.229, 8.117], [2.162, 9.77, 5.43], [4.149, 7.168, 7.617], [7.429, 4.682, 5.634], [3.195, 5.057, 6.4], [1.643, 8.293, 5.813], [4.546, 2.61, 11.772], [4.289, 7.0, 10.271], [9.048, 9.944, 5.632], [7.467, 2.858, 7.547], [4.839, 0.188, 12.622], [3.164, 4.766, 11.313], [5.436, 1.213, 11.53], [4.41, 3.12, 7.544], [1.981, 0.748, 6.046], [3.104, 3.11, 11.2], [0.603, 1.769, 9.811], [5.555, 8.958, 8.794], [1.681, 2.803, 11.933], [7.337, 3.072, 5.939], [9.196, 7.953, 7.486], [1.437, 8.235, 7.41], [9.568, 7.029, 13.003], [7.233, 0.603, 19.715], [3.526, 9.822, 15.346], [2.226, 0.529, 23.339], [0.474, 6.928, 23.763], [9.169, 1.103, 18.044], [2.23, 9.776, 21.754], [7.692, 5.897, 19.61], [5.727, 9.783, 21.751], [9.225, 0.531, 23.337], [5.727, 7.256, 21.952], [8.707, 7.355, 18.591], [5.726, 0.533, 23.335], [7.371, 7.42, 17.089], [4.376, 3.239, 19.958], [5.726, 2.006, 21.945], [9.036, 10.29, 19.612], [7.478, 8.37, 22.235], [7.477, 4.488, 23.708], [5.726, 5.783, 23.34], [0.478, 3.116, 22.237], [3.978, 4.487, 23.711], [0.517, 1.732, 15.984], [5.948, 5.102, 19.859], [0.846, 8.252, 16.736], [2.271, 8.246, 18.168], [0.272, 3.147, 20.05], [5.661, 2.27, 17.516], [8.859, 5.899, 12.058], [0.476, 4.486, 23.708], [9.227, 7.251, 21.942], [9.948, 6.641, 16.595], [7.48, 6.93, 23.762], [1.673, 0.133, 17.644], [7.477, 3.12, 22.234], [2.226, 7.249, 21.948], [9.848, 3.764, 17.696], [3.975, 8.368, 22.238], [9.211, 4.306, 19.614], [7.477, 9.738, 23.71], [0.475, 9.735, 23.705], [7.291, 3.403, 20.038], [2.227, 1.999, 21.947], [3.615, 8.348, 20.164], [0.775, 8.339, 20.196], [3.974, 6.929, 23.767], [4.836, 0.736, 14.601], [9.228, 2.002, 21.947], [6.233, 10.367, 15.585], [4.067, 0.372, 19.238], [2.211, 6.909, 19.747], [3.976, 3.119, 22.236], [5.805, 3.769, 16.183], [2.997, 1.769, 15.001], [3.542, 4.273, 18.344], [2.226, 5.779, 23.34], [5.726, 4.534, 21.753], [3.976, 1.679, 23.763], [3.978, 9.737, 23.712], [2.264, 9.912, 19.547], [7.475, 1.68, 23.76], [9.224, 9.779, 21.752], [1.417, 4.687, 15.521], [5.604, 1.611, 19.405], [9.227, 4.528, 21.75], [0.476, 1.677, 23.766], [10.2, 6.016, 19.156], [0.464, 1.873, 18.263], [7.921, 8.551, 19.93], [9.226, 5.782, 23.334], [0.734, 9.481, 15.226], [0.477, 8.365, 22.234], [2.229, 4.528, 21.755], [8.752, 0.271, 15.659], [9.751, 8.995, 17.926], [5.035, 8.849, 17.38], [6.073, 4.832, 12.751], [1.884, 2.944, 15.796], [1.981, 5.527, 18.187], [2.321, 7.051, 15.867], [0.517, 0.526, 19.842], [7.223, 4.956, 15.447], [5.633, 2.636, 14.59], [0.417, 5.168, 17.239], [2.441, 8.184, 13.314], [5.547, 4.832, 17.959], [2.245, 2.894, 17.68], [1.963, 0.319, 15.791], [9.636, 2.025, 12.067], [3.982, 5.801, 19.741], [8.14, 6.522, 15.692]]}, "structure_after_r2SCAN": {"cell_angstrom": [10.5, 10.5, 29.0], "elements": "O O O O Si O O Si O Si O Si O O O O O Si Si O O Si Si Si O Si O O O Si O O O Si Si O O O Si O Si O O Si O Si O O Si O O O O O Si O O O O O O Si O Si Si O O O Si O O Si O O Hf O O O O O Hf O Hf Hf O O O Hf Hf O Hf Hf O O Hf Hf O O O O O O O O O Hf O O Hf Hf O O O O O O O Hf O O O Hf Hf Hf O Hf Hf O O O Hf O O O Hf O O O Hf O Hf O Hf O Ba O Ba Ba Ga O O O O O Ga Ba O O Ga O O Ga", "tags": "111010101100111010101010011111110101000001110000000000011001110011110001112212122212112122222111111122121221212212112121112111222212211221112122111111111111111111", "positions_angstrom": [[4.208, 5.576, 13.896], [8.007, 8.294, 9.747], [10.329, 4.119, 10.496], [5.884, 2.443, 5.505], [0.322, 2.71, 11.088], [0.564, 1.267, 5.42], [7.0, 1.661, 11.963], [8.22, 1.629, 8.305], [8.981, 6.037, 9.267], [3.03, 5.885, 10.159], [4.979, 0.571, 7.271], [3.121, 4.092, 7.688], [8.711, 10.376, 10.975], [0.168, 8.945, 9.68], [1.016, 6.84, 13.115], [8.508, 2.124, 5.266], [9.631, 8.322, 11.996], [9.2, 8.319, 5.883], [1.458, 8.224, 9.029], [8.0, 7.351, 5.277], [5.516, 0.781, 9.946], [5.835, 0.018, 8.524], [9.28, 8.931, 10.575], [1.862, 1.843, 8.783], [3.276, 1.653, 5.637], [4.231, 8.037, 8.976], [8.408, 2.095, 9.789], [3.422, 4.988, 8.926], [4.56, 4.418, 16.236], [3.517, 5.363, 15.308], [7.558, 4.362, 10.762], [1.688, 6.75, 9.778], [7.012, 6.582, 7.554], [8.955, 5.067, 10.598], [3.934, 6.487, 6.175], [2.913, 8.954, 9.309], [9.583, 1.3, 7.502], [5.411, 6.386, 5.481], [4.66, 1.943, 6.455], [0.157, 7.94, 5.233], [6.974, 6.236, 5.952], [9.071, 7.194, 14.255], [3.086, 2.255, 9.798], [8.418, 1.413, 11.232], [1.915, 0.639, 7.691], [9.534, 1.0, 5.899], [1.792, 3.168, 7.82], [2.84, 7.321, 5.316], [8.152, 7.243, 8.514], [7.395, 0.229, 8.117], [2.162, 9.77, 5.43], [4.149, 7.168, 7.617], [7.429, 4.682, 5.634], [3.195, 5.057, 6.4], [1.643, 8.293, 5.813], [4.544, 2.542, 11.809], [4.242, 7.003, 10.277], [9.048, 9.944, 5.632], [7.467, 2.858, 7.547], [5.074, 0.072, 12.592], [3.115, 4.74, 11.306], [5.484, 1.196, 11.514], [4.41, 3.12, 7.544], [1.981, 0.748, 6.046], [3.128, 3.09, 11.214], [0.628, 1.701, 9.821], [5.521, 8.966, 8.81], [1.716, 2.735, 11.951], [7.337, 3.072, 5.939], [9.196, 7.953, 7.486], [1.437, 8.235, 7.41], [9.963, 6.988, 12.895], [8.058, 0.409, 19.89], [4.188, 9.614, 15.406], [2.968, 0.328, 23.396], [1.215, 6.727, 23.821], [9.909, 0.838, 18.117], [2.971, 9.575, 21.812], [8.359, 5.659, 19.61], [6.468, 9.582, 21.809], [9.967, 0.33, 23.394], [6.468, 7.055, 22.01], [9.374, 7.126, 18.631], [6.468, 0.332, 23.393], [8.062, 7.196, 17.107], [5.127, 3.038, 19.975], [6.468, 1.805, 22.003], [9.82, 10.039, 19.695], [8.219, 8.169, 22.292], [8.218, 4.287, 23.766], [6.468, 5.582, 23.398], [1.219, 2.915, 22.294], [4.719, 4.286, 23.769], [1.165, 1.489, 16.045], [6.623, 4.851, 19.904], [1.552, 7.94, 16.802], [2.998, 8.106, 18.197], [0.992, 2.96, 20.104], [6.624, 1.948, 17.589], [9.191, 5.819, 12.042], [1.218, 4.285, 23.766], [9.968, 7.05, 22.0], [10.647, 6.36, 16.591], [8.221, 6.729, 23.82], [2.492, 0.073, 17.757], [8.219, 2.919, 22.292], [2.968, 7.048, 22.006], [10.52, 3.529, 17.761], [4.717, 8.167, 22.296], [9.904, 4.093, 19.68], [8.218, 9.537, 23.768], [1.216, 9.534, 23.763], [8.007, 3.175, 20.103], [2.968, 1.798, 22.005], [4.357, 8.166, 20.206], [1.5, 8.145, 20.249], [4.716, 6.728, 23.824], [5.435, 0.528, 14.586], [9.969, 1.801, 22.005], [6.888, 10.12, 15.447], [4.87, 0.183, 19.316], [2.956, 6.766, 19.799], [4.717, 2.918, 22.294], [6.563, 3.468, 16.296], [3.628, 1.55, 15.07], [4.203, 4.102, 18.39], [2.968, 5.578, 23.398], [6.467, 4.333, 21.811], [4.717, 1.478, 23.82], [4.719, 9.536, 23.77], [3.045, 9.764, 19.603], [8.217, 1.479, 23.818], [9.966, 9.578, 21.81], [2.087, 4.473, 15.538], [6.435, 1.396, 19.511], [9.969, 4.328, 21.808], [1.218, 1.476, 23.824], [10.867, 5.799, 19.17], [1.167, 1.671, 18.346], [8.659, 8.323, 19.991], [9.968, 5.581, 23.392], [1.429, 9.223, 15.363], [1.219, 8.164, 22.292], [2.97, 4.327, 21.813], [9.429, -0.038, 15.77], [10.492, 8.727, 17.974], [5.72, 8.647, 17.338], [6.509, 4.537, 12.922], [2.496, 2.724, 15.824], [2.67, 5.411, 18.21], [3.024, 6.815, 15.846], [1.269, 0.335, 19.93], [7.956, 4.646, 15.529], [6.186, 2.434, 14.668], [1.104, 4.923, 17.325], [3.136, 7.994, 13.38], [6.208, 4.548, 18.001], [2.871, 2.791, 17.7], [2.63, 0.103, 15.893], [9.661, 2.067, 12.047], [4.687, 5.603, 19.778], [8.848, 6.231, 15.748]]}, "run_times": ["melt and quench of 2 cells with the learned potential PET-MAD, 64 runs (162 atoms): 2,363 to 5,085 s each on 4 vCPUs (AMD EPYC, Intel Xeon).", "r²SCAN relaxation, 128 runs (162 atoms): 105 to 721 s each on 16 vCPUs (AMD EPYC, Intel Xeon).", "HSE06 single point, 4 runs (162 atoms): 420 to 1,134 s each on 16 vCPUs (AMD EPYC, Intel Xeon)."]}